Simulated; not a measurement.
{"material": "amorphous Al₀.₉Pr₀.₁O₁.₅ on GaN", "family": "amorphous insulators on GaN and silicon carbide", "design": {"channel": "GaN", "host": "Al", "guest": "Pr", "share": 0.1, "nitrogen": 0}, "what": "one periodic stack of amorphous Al₀.₉Pr₀.₁O₁.₅ and GaN(0001), with two interfaces", "formula": "Al45Ga120Pr5H18N120O84", "method": "Quenched from the melt with the learned potential PET-MAD, and partly relaxed in r²SCAN (our DFT code) with the channel's inner planes held. The barriers use this stack's line-up, HSE06 edges for the channel, and dielectric-dependent PBE0 edges for the vibrating glass. The channel is two mirrored halves, whose backs are capped with hydrogen and face each other across a gap.", "check_against_measurements": {"summary": "Barriers for holes were compared with 18 photoemission values from three groups, mostly of simple oxides on GaN. A change of insulator within one group's values was 0.63 eV off, against 1.03 eV for predicting no change, but among the metal oxides alone it was hardly better than predicting no change. Barriers for electrons failed the same check (1.6 eV off, no better than no change), and oxynitrides, the interface's own dipole and the other properties are unchecked.", "properties": {"barrier for holes": {"bar": "missed, with an error in a change of 0.63 eV, where 0.5 was allowed and predicting no change gives 1.03", "least_change_taken_as_resolved": "0.65 eV"}}, "failed": {"barrier for electrons": "an error in a change of 1.63 eV, against a bar of 0.50 and 1.60 for predicting no change"}}, "known_limit": "Against 12 measured cases on GaN and SiC, ten of this method's conduction edges were within about 0.8 eV, as often high as low. MgO's was about 3 eV too low, and that of an oxide of Al and Ti 1.5 eV too high. So a change in the barrier for electrons between insulators was no better than predicting none. Where our DFT code holds a lanthanide's 4f shell in the core, it uses pslibrary's PAW files with an added f projector. That projector was set by agreement with VASP, so a repeat in VASP isn't wholly independent.", "caveats": ["The learned potential treated Pr as La. DFT has Pr with its 4f shell in the core, so the edges leave out any 4f levels.", "By our own rule, a cell is partly crystallised if its cations' strongest Bragg peak is over half a perfect crystal's. Glassy ones have 0.15 to 0.4 of it, and some lie between.", "The hybrid's gaps of these glasses can miss those of real films by about 2 eV either way. Silica's is 9.9 eV against a measured 8.9 (Afanas'ev and Stesmans, 2000), and MgO's barriers on GaN are 2.3 eV for holes and 0.1 for electrons, against a measured 1.2 and 2.8 (Supardan and colleagues, 2019)."], "against_photoemission": "This very pair wasn't compared. In the check's Al₂O₃ on GaN, the insulator's conduction edge over the channel's valence edge is 0.13 eV above the median of 3 series of measurements (whose values span 0.8 eV), and the barrier for holes is within 0.1 eV of the median of 2 series of measurements (whose values span 0.8 eV). This design may miss by another amount.", "quench_ps": 13.8, "partly_crystallised": false, "strongest_bragg_peak_of_the_cations": 0.242, "barriers_ev": {"electrons": 3.321, "holes": 0.512}, "r2scan_gap_at_one_k_point_ev": 1.112, "largest_force_left_ev_angstrom": 0.028, "structure_from_learned_potential": {"lattice_angstrom": [[9.567, 5.524, 0.0], [-9.567, 5.524, 0.0], [0.0, 0.0, 45.578]], "sites_fractional": [["Ga", 0.0037, 0.5013, 0.6113], ["Ga", 0.1696, 0.8365, 0.6141], ["Ga", 0.0011, 0.9914, 0.6188], ["Ga", 0.167, 0.3341, 0.6149], ["Ga", 0.3393, 0.6676, 0.6145], ["Ga", 0.3395, 0.165, 0.6144], ["Ga", 0.5016, 0.4965, 0.6134], ["Ga", 0.6666, 0.8322, 0.6193], ["Ga", 0.5048, 0.9999, 0.6137], ["Ga", 0.6757, 0.3394, 0.6142], ["Ga", 0.8392, 0.6679, 0.6158], ["Ga", 0.8443, 0.1656, 0.6183], ["N", 0.1736, 0.6702, 0.6016], ["N", 0.338, 0.0, 0.5999], ["N", 0.1676, 0.1639, 0.6042], ["N", 0.335, 0.4988, 0.6007], ["N", 0.5057, 0.833, 0.601], ["N", 0.5048, 0.3322, 0.6003], ["N", 0.6695, 0.6675, 0.6035], ["N", 0.8357, 0.9965, 0.604], ["N", 0.6769, 0.1694, 0.6038], ["N", 0.8374, 0.5035, 0.5995], ["N", 0.0021, 0.8337, 0.6007], ["N", 0.0009, 0.33, 0.6005], ["Ga", 0.1683, 0.668, 0.5582], ["Ga", 0.3338, 1.0, 0.5578], ["Ga", 0.1661, 0.1655, 0.5595], ["Ga", 0.3332, 0.4997, 0.5581], ["Ga", 0.5014, 0.833, 0.5585], ["Ga", 0.5005, 0.333, 0.5579], ["Ga", 0.6676, 0.6679, 0.5594], ["Ga", 0.8335, 0.9992, 0.56], ["Ga", 0.669, 0.1674, 0.5592], ["Ga", 0.8332, 0.5009, 0.5575], ["Ga", 0.9999, 0.8338, 0.5584], ["Ga", 0.9994, 0.3316, 0.558], ["N", 0.0, 0.5, 0.5446], ["N", 0.1667, 0.8333, 0.5446], ["N", 0.0, 0.0, 0.5446], ["N", 0.1667, 0.3333, 0.5446], ["N", 0.3333, 0.6667, 0.5446], ["N", 0.3333, 0.1667, 0.5446], ["N", 0.5, 0.5, 0.5446], ["N", 0.6667, 0.8333, 0.5446], ["N", 0.5, 0.0, 0.5446], ["N", 0.6667, 0.3333, 0.5446], ["N", 0.8333, 0.6667, 0.5446], ["N", 0.8333, 0.1667, 0.5446], ["Ga", 0.0, 0.5, 0.5016], ["Ga", 0.1667, 0.8333, 0.5016], ["Ga", 0.0, 0.0, 0.5016], ["Ga", 0.1667, 0.3333, 0.5016], ["Ga", 0.3333, 0.6667, 0.5016], ["Ga", 0.3333, 0.1667, 0.5016], ["Ga", 0.5, 0.5, 0.5016], ["Ga", 0.6667, 0.8333, 0.5016], ["Ga", 0.5, 0.0, 0.5016], ["Ga", 0.6667, 0.3333, 0.5016], ["Ga", 0.8333, 0.6667, 0.5016], ["Ga", 0.8333, 0.1667, 0.5016], ["N", 0.1667, 0.6667, 0.4876], ["N", 0.3333, 1.0, 0.4876], ["N", 0.1667, 0.1667, 0.4876], ["N", 0.3333, 0.5, 0.4876], ["N", 0.5, 0.8333, 0.4876], ["N", 0.5, 0.3333, 0.4876], ["N", 0.6667, 0.6667, 0.4876], ["N", 0.8333, 1.0, 0.4876], ["N", 0.6667, 0.1667, 0.4876], ["N", 0.8333, 0.5, 0.4876], ["N", 0.0, 0.8333, 0.4876], ["N", 1.0, 0.3333, 0.4876], ["Ga", 0.1667, 0.6667, 0.4446], ["Ga", 0.3333, 1.0, 0.4446], ["Ga", 0.1667, 0.1667, 0.4446], ["Ga", 0.3333, 0.5, 0.4446], ["Ga", 0.5, 0.8333, 0.4446], ["Ga", 0.5, 0.3333, 0.4446], ["Ga", 0.6667, 0.6667, 0.4446], ["Ga", 0.8333, 1.0, 0.4446], ["Ga", 0.6667, 0.1667, 0.4446], ["Ga", 0.8333, 0.5, 0.4446], ["Ga", 0.0, 0.8333, 0.4446], ["Ga", 1.0, 0.3333, 0.4446], ["N", 0.0, 0.5, 0.4306], ["N", 0.1667, 0.8333, 0.4306], ["N", 0.0, 0.0, 0.4306], ["N", 0.1667, 0.3333, 0.4306], ["N", 0.3333, 0.6667, 0.4306], ["N", 0.3333, 0.1667, 0.4306], ["N", 0.5, 0.5, 0.4306], ["N", 0.6667, 0.8333, 0.4306], ["N", 0.5, 0.0, 0.4306], ["N", 0.6667, 0.3333, 0.4306], ["N", 0.8333, 0.6667, 0.4306], ["N", 0.8333, 0.1667, 0.4306], ["Ga", 0.0, 0.5, 0.3877], ["Ga", 0.1667, 0.8333, 0.3877], ["Ga", 0.0, 0.0, 0.3877], ["Ga", 0.1667, 0.3333, 0.3877], ["Ga", 0.3333, 0.6667, 0.3877], ["Ga", 0.3333, 0.1667, 0.3877], ["Ga", 0.5, 0.5, 0.3877], ["Ga", 0.6667, 0.8333, 0.3877], ["Ga", 0.5, 0.0, 0.3877], ["Ga", 0.6667, 0.3333, 0.3877], ["Ga", 0.8333, 0.6667, 0.3877], ["Ga", 0.8333, 0.1667, 0.3877], ["N", 0.1667, 0.6667, 0.3736], ["N", 0.3333, 1.0, 0.3736], ["N", 0.1667, 0.1667, 0.3736], ["N", 0.3333, 0.5, 0.3736], ["N", 0.5, 0.8333, 0.3736], ["N", 0.5, 0.3333, 0.3736], ["N", 0.6667, 0.6667, 0.3736], ["N", 0.8333, 1.0, 0.3736], ["N", 0.6667, 0.1667, 0.3736], ["N", 0.8333, 0.5, 0.3736], ["N", 0.0, 0.8333, 0.3736], ["N", 1.0, 0.3333, 0.3736], ["H", 0.3333, 1.0, 0.3512], ["H", 0.1667, 0.1667, 0.3512], ["H", 0.3333, 0.5, 0.3512], ["H", 0.5, 0.8333, 0.3512], ["H", 0.6667, 0.6667, 0.3512], ["H", 0.6667, 0.1667, 0.3512], ["H", 0.8333, 0.5, 0.3512], ["H", 0.0, 0.8333, 0.3512], ["H", 1.0, 0.3333, 0.3512], ["Ga", 0.9988, 0.4969, 0.0001], ["Ga", 0.1671, 0.8367, 0.0022], ["Ga", 0.9978, 0.9958, 0.0009], ["Ga", 0.1726, 0.3338, 0.0015], ["Ga", 0.335, 0.6721, 0.0001], ["Ga", 0.3361, 0.1716, 0.9994], ["Ga", 0.5032, 0.507, 0.0012], ["Ga", 0.6685, 0.835, 0.0022], ["Ga", 0.501, 0.0052, 0.0003], ["Ga", 0.6671, 0.3369, 0.0006], ["Ga", 0.8348, 0.6651, 0.9997], ["Ga", 0.8358, 0.1647, 0.0014], ["N", 0.1658, 0.6665, 0.0132], ["N", 0.3345, 0.0045, 0.0144], ["N", 0.1662, 0.1634, 0.0136], ["N", 0.3333, 0.5048, 0.0142], ["N", 0.5014, 0.838, 0.0143], ["N", 0.4992, 0.3377, 0.0146], ["N", 0.6726, 0.6707, 0.0149], ["N", 0.8346, 0.9997, 0.0152], ["N", 0.6698, 0.1683, 0.0134], ["N", 0.8354, 0.4996, 0.0142], ["N", 0.0001, 0.8322, 0.015], ["N", 0.0029, 0.3321, 0.0143], ["Ga", 0.1665, 0.6662, 0.057], ["Ga", 0.3338, 0.0012, 0.0573], ["Ga", 0.1669, 0.1658, 0.057], ["Ga", 0.3337, 0.5009, 0.0573], ["Ga", 0.5001, 0.8341, 0.0573], ["Ga", 0.4997, 0.3338, 0.0572], ["Ga", 0.668, 0.6671, 0.0575], ["Ga", 0.8337, 1.0, 0.0578], ["Ga", 0.667, 0.1669, 0.057], ["Ga", 0.8336, 0.5001, 0.057], ["Ga", 0.9995, 0.8328, 0.0575], ["Ga", 0.0004, 0.3333, 0.0572], ["N", 0.0, 0.5, 0.071], ["N", 0.1667, 0.8333, 0.071], ["N", 0.0, 0.0, 0.071], ["N", 0.1667, 0.3333, 0.071], ["N", 0.3333, 0.6667, 0.071], ["N", 0.3333, 0.1667, 0.071], ["N", 0.5, 0.5, 0.071], ["N", 0.6667, 0.8333, 0.071], ["N", 0.5, 0.0, 0.071], ["N", 0.6667, 0.3333, 0.071], ["N", 0.8333, 0.6667, 0.071], ["N", 0.8333, 0.1667, 0.071], ["Ga", 0.0, 0.5, 0.114], ["Ga", 0.1667, 0.8333, 0.114], ["Ga", 0.0, 0.0, 0.114], ["Ga", 0.1667, 0.3333, 0.114], ["Ga", 0.3333, 0.6667, 0.114], ["Ga", 0.3333, 0.1667, 0.114], ["Ga", 0.5, 0.5, 0.114], ["Ga", 0.6667, 0.8333, 0.114], ["Ga", 0.5, 0.0, 0.114], ["Ga", 0.6667, 0.3333, 0.114], ["Ga", 0.8333, 0.6667, 0.114], ["Ga", 0.8333, 0.1667, 0.114], ["N", 0.1667, 0.6667, 0.128], ["N", 0.3333, 1.0, 0.128], ["N", 0.1667, 0.1667, 0.128], ["N", 0.3333, 0.5, 0.128], ["N", 0.5, 0.8333, 0.128], ["N", 0.5, 0.3333, 0.128], ["N", 0.6667, 0.6667, 0.128], ["N", 0.8333, 1.0, 0.128], ["N", 0.6667, 0.1667, 0.128], ["N", 0.8333, 0.5, 0.128], ["N", 0.0, 0.8333, 0.128], ["N", 1.0, 0.3333, 0.128], ["Ga", 0.1667, 0.6667, 0.1709], ["Ga", 0.3333, 1.0, 0.1709], ["Ga", 0.1667, 0.1667, 0.1709], ["Ga", 0.3333, 0.5, 0.1709], ["Ga", 0.5, 0.8333, 0.1709], ["Ga", 0.5, 0.3333, 0.1709], ["Ga", 0.6667, 0.6667, 0.1709], ["Ga", 0.8333, 1.0, 0.1709], ["Ga", 0.6667, 0.1667, 0.1709], ["Ga", 0.8333, 0.5, 0.1709], ["Ga", 0.0, 0.8333, 0.1709], ["Ga", 1.0, 0.3333, 0.1709], ["N", 0.0, 0.5, 0.185], ["N", 0.1667, 0.8333, 0.185], ["N", 0.0, 0.0, 0.185], ["N", 0.1667, 0.3333, 0.185], ["N", 0.3333, 0.6667, 0.185], ["N", 0.3333, 0.1667, 0.185], ["N", 0.5, 0.5, 0.185], ["N", 0.6667, 0.8333, 0.185], ["N", 0.5, 0.0, 0.185], ["N", 0.6667, 0.3333, 0.185], ["N", 0.8333, 0.6667, 0.185], ["N", 0.8333, 0.1667, 0.185], ["Ga", 0.0, 0.5, 0.2279], ["Ga", 0.1667, 0.8333, 0.2279], ["Ga", 0.0, 0.0, 0.2279], ["Ga", 0.1667, 0.3333, 0.2279], ["Ga", 0.3333, 0.6667, 0.2279], ["Ga", 0.3333, 0.1667, 0.2279], ["Ga", 0.5, 0.5, 0.2279], ["Ga", 0.6667, 0.8333, 0.2279], ["Ga", 0.5, 0.0, 0.2279], ["Ga", 0.6667, 0.3333, 0.2279], ["Ga", 0.8333, 0.6667, 0.2279], ["Ga", 0.8333, 0.1667, 0.2279], ["N", 0.1667, 0.6667, 0.242], ["N", 0.3333, 1.0, 0.242], ["N", 0.1667, 0.1667, 0.242], ["N", 0.3333, 0.5, 0.242], ["N", 0.5, 0.8333, 0.242], ["N", 0.5, 0.3333, 0.242], ["N", 0.6667, 0.6667, 0.242], ["N", 0.8333, 1.0, 0.242], ["N", 0.6667, 0.1667, 0.242], ["N", 0.8333, 0.5, 0.242], ["N", 0.0, 0.8333, 0.242], ["N", 1.0, 0.3333, 0.242], ["H", 0.3333, 1.0, 0.2644], ["H", 0.1667, 0.1667, 0.2644], ["H", 0.3333, 0.5, 0.2644], ["H", 0.5, 0.8333, 0.2644], ["H", 0.6667, 0.6667, 0.2644], ["H", 0.6667, 0.1667, 0.2644], ["H", 0.8333, 0.5, 0.2644], ["H", 0.0, 0.8333, 0.2644], ["H", 1.0, 0.3333, 0.2644], ["Pr", 0.6349, 0.499, 0.9227], ["Al", 0.8163, 0.2773, 0.7288], ["O", 0.8936, 0.1915, 0.7488], ["Pr", 0.4973, 0.1227, 0.799], ["O", 0.0077, 0.9929, 0.7533], ["O", 0.6396, 0.1481, 0.73], ["Al", 0.9533, 0.0715, 0.6817], ["Al", 0.4592, 0.8252, 0.6747], ["O", 0.3516, 0.8804, 0.9083], ["O", 0.5133, 0.5578, 0.963], ["O", 0.2409, 0.6124, 0.8236], ["O", 0.1548, 0.7195, 0.7434], ["O", 0.5495, 0.8545, 0.7092], ["Pr", 0.0264, 0.8044, 0.7723], ["Al", 0.004, 0.9943, 0.895], ["O", 0.3754, 0.39, 0.9102], ["Al", 0.5111, 0.3299, 0.6677], ["Al", 0.0158, 0.3056, 0.9475], ["O", 0.9494, 0.5928, 0.8112], ["O", 0.1673, 0.8455, 0.9606], ["O", 0.1186, 0.9123, 0.7113], ["Al", 0.5011, 0.568, 0.8211], ["Al", 0.2823, 0.8783, 0.7245], ["O", 0.4794, 0.9715, 0.6533], ["O", 0.9586, 0.9476, 0.9607], ["O", 0.1884, 0.3187, 0.7576], ["O", 0.3387, 0.0295, 0.8589], ["O", 0.5243, 0.7304, 0.8111], ["O", 0.8712, 0.1481, 0.9606], ["O", 0.5618, 0.2721, 0.8406], ["O", 0.0354, 0.0297, 0.8588], ["O", 0.2825, 0.8564, 0.809], ["O", 0.6814, 0.388, 0.6541], ["O", 0.9797, 0.9552, 0.6599], ["Al", 0.2629, 0.2606, 0.9343], ["O", 0.8372, 0.7932, 0.8069], ["Al", 0.5707, 0.9655, 0.7396], ["O", 0.3137, 0.1745, 0.7448], ["O", 0.3074, 0.8171, 0.6909], ["O", 0.8852, 0.0601, 0.7982], ["Al", 0.0028, 0.3631, 0.6726], ["O", 0.5313, 0.3524, 0.7056], ["Al", 0.3349, 0.494, 0.6678], ["O", 0.9822, 0.4829, 0.6507], ["Al", 0.9386, 0.9598, 0.8259], ["O", 0.6665, 0.855, 0.9606], ["O", 0.6289, 0.5238, 0.8105], ["Pr", 0.7349, 0.3097, 0.8676], ["Al", 0.6798, 0.9062, 0.8067], ["O", 0.5438, 0.2541, 0.9084], ["O", 0.5783, 0.2987, 0.7626], ["O", 0.0377, 0.3887, 0.8006], ["O", 0.6418, 0.8396, 0.6595], ["O", 0.8583, 0.6649, 0.9599], ["Al", 0.4006, 0.5422, 0.8897], ["O", 0.6811, 0.9292, 0.7634], ["O", 0.3457, 0.4374, 0.8046], ["Al", 0.6805, 0.8173, 0.6967], ["Al", 0.7687, 0.0303, 0.8724], ["Al", 0.2049, 0.9056, 0.8362], ["O", 0.6278, 0.0579, 0.8817], ["O", 0.4129, 0.9444, 0.7528], ["Al", 0.2493, 0.7168, 0.8863], ["O", 0.1722, 0.3193, 0.9601], ["O", 0.5627, 0.9674, 0.8155], ["Al", 0.9874, 0.5012, 0.9232], ["Al", 0.8614, 0.016, 0.7509], ["O", 0.9802, 0.8256, 0.9072], ["Al", 0.5137, 0.4983, 0.7187], ["Al", 0.1797, 0.3536, 0.7218], ["Al", 0.3275, 0.31, 0.7737], ["O", 0.6443, 0.3309, 0.9614], ["O", 0.8756, 0.669, 0.6552], ["Al", 0.0233, 0.8037, 0.678], ["O", 0.1307, 0.1263, 0.9158], ["Al", 0.487, 0.2007, 0.7302], ["O", 0.386, 0.1636, 0.6539], ["Al", 0.0812, 0.5985, 0.8338], ["Al", 0.4493, 0.9752, 0.8761], ["Al", 0.5052, 0.1877, 0.9434], ["Al", 0.9046, 0.227, 0.7888], ["Al", 0.3996, 0.7931, 0.8212], ["O", 0.37, 0.6588, 0.6552], ["O", 0.973, 0.6333, 0.6979], ["O", 0.392, 0.8092, 0.8604], ["O", 0.1662, 0.3776, 0.6548], ["Al", 0.5128, 0.7023, 0.9459], ["O", 0.4745, 0.519, 0.8581], ["O", 0.1041, 0.1808, 0.7039], ["O", 0.5423, 0.6713, 0.9108], ["O", 0.3538, 0.1981, 0.9581], ["Al", 0.1973, 0.4369, 0.817], ["O", 0.3858, 0.0606, 0.7058], ["Al", 0.8547, 0.5028, 0.6718], ["O", 0.9987, 0.4781, 0.8619], ["O", 0.8855, 0.2048, 0.8648], ["Al", 0.325, 0.8567, 0.9451], ["O", 0.1206, 0.746, 0.8594], ["O", 0.092, 0.9366, 0.815], ["O", 0.4878, 0.4707, 0.7565], ["O", 0.1041, 0.4488, 0.7062], ["O", 0.4676, 0.0201, 0.9595], ["O", 0.8451, 0.5065, 0.908], ["O", 0.8395, 0.9867, 0.9061], ["O", 0.1733, 0.8794, 0.6534], ["Al", 0.1484, 0.075, 0.7277], ["Pr", 0.3375, 0.2534, 0.8513], ["Al", 0.3423, 0.9889, 0.6707], ["O", 0.3675, 0.7256, 0.9592], ["Al", 0.8279, 0.9817, 0.9444], ["O", 0.1023, 0.6697, 0.9121], ["O", 0.7772, 0.2792, 0.7959], ["O", 0.9086, 0.1786, 0.6593], ["O", 0.8328, 0.9688, 0.7096], ["O", 0.8076, 0.5668, 0.7696], ["Al", 0.0509, 0.5688, 0.7228], ["Al", 0.0467, 0.3539, 0.8729], ["Al", 0.964, 0.6729, 0.8856], ["O", 0.9266, 0.4407, 0.7473], ["O", 0.8486, 0.3492, 0.6931], ["O", 0.7644, 0.9252, 0.8432], ["O", 0.9992, 0.4528, 0.9605], ["O", 0.2566, 0.5641, 0.892], ["O", 0.8258, 0.625, 0.8605], ["O", 0.3481, 0.4635, 0.7051], ["Al", 0.8045, 0.6352, 0.8228], ["O", 0.4579, 0.4489, 0.6535], ["O", 0.0072, 0.3552, 0.9121], ["Al", 0.8758, 0.4552, 0.7831], ["Al", 0.0006, 0.8177, 0.9455], ["Al", 0.6287, 0.4689, 0.7734], ["O", 0.1721, 0.3475, 0.8509], ["O", 0.6475, 0.6553, 0.7069], ["O", 0.337, 0.2061, 0.8029]]}, "structure_after_r2scan": {"lattice_angstrom": [[9.567, 5.524, 0.0], [-9.567, 5.524, 0.0], [0.0, 0.0, 45.578]], "sites_fractional": [["Ga", 0.0003, 0.4989, 0.6117], ["Ga", 0.1662, 0.8349, 0.6144], ["Ga", 0.9976, 0.9901, 0.6189], ["Ga", 0.1638, 0.3329, 0.6152], ["Ga", 0.3368, 0.6658, 0.6149], ["Ga", 0.3364, 0.163, 0.6148], ["Ga", 0.4982, 0.4948, 0.6139], ["Ga", 0.6637, 0.8308, 0.6198], ["Ga", 0.5009, 0.9975, 0.6143], ["Ga", 0.672, 0.3378, 0.6146], ["Ga", 0.8365, 0.6662, 0.6159], ["Ga", 0.8414, 0.1641, 0.6185], ["N", 0.1706, 0.6683, 0.6018], ["N", 0.335, 0.9984, 0.6], ["N", 0.1652, 0.1629, 0.6041], ["N", 0.3325, 0.4976, 0.6007], ["N", 0.5028, 0.8315, 0.6012], ["N", 0.5017, 0.3306, 0.6003], ["N", 0.6664, 0.6658, 0.6036], ["N", 0.8327, 0.9951, 0.6038], ["N", 0.6733, 0.1675, 0.604], ["N", 0.8343, 0.5015, 0.5995], ["N", 0.9994, 0.8324, 0.6006], ["N", 0.9983, 0.3286, 0.6004], ["Ga", 0.168, 0.6678, 0.5586], ["Ga", 0.3336, 0.9998, 0.5581], ["Ga", 0.1657, 0.1654, 0.5598], ["Ga", 0.3329, 0.4996, 0.5583], ["Ga", 0.5011, 0.8329, 0.5588], ["Ga", 0.5002, 0.3329, 0.5582], ["Ga", 0.6672, 0.6677, 0.5598], ["Ga", 0.833, 0.999, 0.5603], ["Ga", 0.6686, 0.1671, 0.5596], ["Ga", 0.8329, 0.5007, 0.5578], ["Ga", 0.9996, 0.8337, 0.5586], ["Ga", 0.9992, 0.3316, 0.5582], ["N", 0.0, 0.5, 0.5446], ["N", 0.1667, 0.8333, 0.5446], ["N", 0.0, 0.0, 0.5446], ["N", 0.1667, 0.3333, 0.5446], ["N", 0.3333, 0.6667, 0.5446], ["N", 0.3333, 0.1667, 0.5446], ["N", 0.5, 0.5, 0.5446], ["N", 0.6667, 0.8333, 0.5446], ["N", 0.5, 0.0, 0.5446], ["N", 0.6667, 0.3333, 0.5446], ["N", 0.8333, 0.6667, 0.5446], ["N", 0.8333, 0.1667, 0.5446], ["Ga", 0.0, 0.5, 0.5016], ["Ga", 0.1667, 0.8333, 0.5016], ["Ga", 0.0, 0.0, 0.5016], ["Ga", 0.1667, 0.3333, 0.5016], ["Ga", 0.3333, 0.6667, 0.5016], ["Ga", 0.3333, 0.1667, 0.5016], ["Ga", 0.5, 0.5, 0.5016], ["Ga", 0.6667, 0.8333, 0.5016], ["Ga", 0.5, 0.0, 0.5016], ["Ga", 0.6667, 0.3333, 0.5016], ["Ga", 0.8333, 0.6667, 0.5016], ["Ga", 0.8333, 0.1667, 0.5016], ["N", 0.1667, 0.6667, 0.4876], ["N", 0.3333, 1.0, 0.4876], ["N", 0.1667, 0.1667, 0.4876], ["N", 0.3333, 0.5, 0.4876], ["N", 0.5, 0.8333, 0.4876], ["N", 0.5, 0.3333, 0.4876], ["N", 0.6667, 0.6667, 0.4876], ["N", 0.8333, 1.0, 0.4876], ["N", 0.6667, 0.1667, 0.4876], ["N", 0.8333, 0.5, 0.4876], ["N", 0.0, 0.8333, 0.4876], ["N", 1.0, 0.3333, 0.4876], ["Ga", 0.1667, 0.6667, 0.4446], ["Ga", 0.3333, 1.0, 0.4446], ["Ga", 0.1667, 0.1667, 0.4446], ["Ga", 0.3333, 0.5, 0.4446], ["Ga", 0.5, 0.8333, 0.4446], ["Ga", 0.5, 0.3333, 0.4446], ["Ga", 0.6667, 0.6667, 0.4446], ["Ga", 0.8333, 1.0, 0.4446], ["Ga", 0.6667, 0.1667, 0.4446], ["Ga", 0.8333, 0.5, 0.4446], ["Ga", 0.0, 0.8333, 0.4446], ["Ga", 1.0, 0.3333, 0.4446], ["N", 0.0, 0.5, 0.4306], ["N", 0.1667, 0.8333, 0.4306], ["N", 0.0, 0.0, 0.4306], ["N", 0.1667, 0.3333, 0.4306], ["N", 0.3333, 0.6667, 0.4306], ["N", 0.3333, 0.1667, 0.4306], ["N", 0.5, 0.5, 0.4306], ["N", 0.6667, 0.8333, 0.4306], ["N", 0.5, 0.0, 0.4306], ["N", 0.6667, 0.3333, 0.4306], ["N", 0.8333, 0.6667, 0.4306], ["N", 0.8333, 0.1667, 0.4306], ["Ga", 0.0, 0.5, 0.3877], ["Ga", 0.1667, 0.8333, 0.3877], ["Ga", 0.0, 0.0, 0.3877], ["Ga", 0.1667, 0.3333, 0.3877], ["Ga", 0.3333, 0.6667, 0.3877], ["Ga", 0.3333, 0.1667, 0.3877], ["Ga", 0.5, 0.5, 0.3877], ["Ga", 0.6667, 0.8333, 0.3877], ["Ga", 0.5, 0.0, 0.3877], ["Ga", 0.6667, 0.3333, 0.3877], ["Ga", 0.8333, 0.6667, 0.3877], ["Ga", 0.8333, 0.1667, 0.3877], ["N", 0.1667, 0.6667, 0.3736], ["N", 0.3333, 1.0, 0.3736], ["N", 0.1667, 0.1667, 0.3736], ["N", 0.3333, 0.5, 0.3736], ["N", 0.5, 0.8333, 0.3736], ["N", 0.5, 0.3333, 0.3736], ["N", 0.6667, 0.6667, 0.3736], ["N", 0.8333, 1.0, 0.3736], ["N", 0.6667, 0.1667, 0.3736], ["N", 0.8333, 0.5, 0.3736], ["N", 0.0, 0.8333, 0.3736], ["N", 1.0, 0.3333, 0.3736], ["H", 0.3333, 1.0, 0.3512], ["H", 0.1667, 0.1667, 0.3512], ["H", 0.3333, 0.5, 0.3512], ["H", 0.5, 0.8333, 0.3512], ["H", 0.6667, 0.6667, 0.3512], ["H", 0.6667, 0.1667, 0.3512], ["H", 0.8333, 0.5, 0.3512], ["H", 0.0, 0.8333, 0.3512], ["H", 1.0, 0.3333, 0.3512], ["Ga", 0.9962, 0.4971, 0.9991], ["Ga", 0.1642, 0.837, 0.0017], ["Ga", 0.9952, 0.9953, 0.0001], ["Ga", 0.1692, 0.3344, 0.0008], ["Ga", 0.3333, 0.6727, 0.9997], ["Ga", 0.3327, 0.1716, 0.9991], ["Ga", 0.5014, 0.5076, 0.0007], ["Ga", 0.6666, 0.8353, 0.0013], ["Ga", 0.4991, 0.0059, 0.9997], ["Ga", 0.6648, 0.3379, 0.9998], ["Ga", 0.833, 0.6659, 0.9987], ["Ga", 0.834, 0.165, 0.0007], ["N", 0.1638, 0.6668, 0.0129], ["N", 0.3326, 0.0047, 0.0143], ["N", 0.1634, 0.164, 0.0133], ["N", 0.3311, 0.5049, 0.014], ["N", 0.5, 0.8389, 0.0141], ["N", 0.4966, 0.3379, 0.0145], ["N", 0.6712, 0.6716, 0.0147], ["N", 0.8328, 0.0001, 0.0149], ["N", 0.6682, 0.1691, 0.013], ["N", 0.8334, 0.5003, 0.0139], ["N", 0.9981, 0.8327, 0.0148], ["N", 0.0005, 0.3328, 0.014], ["Ga", 0.1661, 0.6661, 0.0566], ["Ga", 0.3334, 0.0012, 0.057], ["Ga", 0.1664, 0.1658, 0.0566], ["Ga", 0.3332, 0.5009, 0.0569], ["Ga", 0.5001, 0.8344, 0.057], ["Ga", 0.4994, 0.3339, 0.0569], ["Ga", 0.668, 0.6673, 0.057], ["Ga", 0.8334, 0.9999, 0.0574], ["Ga", 0.6668, 0.167, 0.0565], ["Ga", 0.8334, 0.5003, 0.0566], ["Ga", 0.9991, 0.8328, 0.0572], ["Ga", 0.0001, 0.3334, 0.0569], ["N", 0.0, 0.5, 0.071], ["N", 0.1667, 0.8333, 0.071], ["N", 0.0, 0.0, 0.071], ["N", 0.1667, 0.3333, 0.071], ["N", 0.3333, 0.6667, 0.071], ["N", 0.3333, 0.1667, 0.071], ["N", 0.5, 0.5, 0.071], ["N", 0.6667, 0.8333, 0.071], ["N", 0.5, 0.0, 0.071], ["N", 0.6667, 0.3333, 0.071], ["N", 0.8333, 0.6667, 0.071], ["N", 0.8333, 0.1667, 0.071], ["Ga", 0.0, 0.5, 0.114], ["Ga", 0.1667, 0.8333, 0.114], ["Ga", 0.0, 0.0, 0.114], ["Ga", 0.1667, 0.3333, 0.114], ["Ga", 0.3333, 0.6667, 0.114], ["Ga", 0.3333, 0.1667, 0.114], ["Ga", 0.5, 0.5, 0.114], ["Ga", 0.6667, 0.8333, 0.114], ["Ga", 0.5, 0.0, 0.114], ["Ga", 0.6667, 0.3333, 0.114], ["Ga", 0.8333, 0.6667, 0.114], ["Ga", 0.8333, 0.1667, 0.114], ["N", 0.1667, 0.6667, 0.128], ["N", 0.3333, 1.0, 0.128], ["N", 0.1667, 0.1667, 0.128], ["N", 0.3333, 0.5, 0.128], ["N", 0.5, 0.8333, 0.128], ["N", 0.5, 0.3333, 0.128], ["N", 0.6667, 0.6667, 0.128], ["N", 0.8333, 1.0, 0.128], ["N", 0.6667, 0.1667, 0.128], ["N", 0.8333, 0.5, 0.128], ["N", 0.0, 0.8333, 0.128], ["N", 1.0, 0.3333, 0.128], ["Ga", 0.1667, 0.6667, 0.1709], ["Ga", 0.3333, 1.0, 0.1709], ["Ga", 0.1667, 0.1667, 0.1709], ["Ga", 0.3333, 0.5, 0.1709], ["Ga", 0.5, 0.8333, 0.1709], ["Ga", 0.5, 0.3333, 0.1709], ["Ga", 0.6667, 0.6667, 0.1709], ["Ga", 0.8333, 1.0, 0.1709], ["Ga", 0.6667, 0.1667, 0.1709], ["Ga", 0.8333, 0.5, 0.1709], ["Ga", 0.0, 0.8333, 0.1709], ["Ga", 1.0, 0.3333, 0.1709], ["N", 0.0, 0.5, 0.185], ["N", 0.1667, 0.8333, 0.185], ["N", 0.0, 0.0, 0.185], ["N", 0.1667, 0.3333, 0.185], ["N", 0.3333, 0.6667, 0.185], ["N", 0.3333, 0.1667, 0.185], ["N", 0.5, 0.5, 0.185], ["N", 0.6667, 0.8333, 0.185], ["N", 0.5, 0.0, 0.185], ["N", 0.6667, 0.3333, 0.185], ["N", 0.8333, 0.6667, 0.185], ["N", 0.8333, 0.1667, 0.185], ["Ga", 0.0, 0.5, 0.2279], ["Ga", 0.1667, 0.8333, 0.2279], ["Ga", 0.0, 0.0, 0.2279], ["Ga", 0.1667, 0.3333, 0.2279], ["Ga", 0.3333, 0.6667, 0.2279], ["Ga", 0.3333, 0.1667, 0.2279], ["Ga", 0.5, 0.5, 0.2279], ["Ga", 0.6667, 0.8333, 0.2279], ["Ga", 0.5, 0.0, 0.2279], ["Ga", 0.6667, 0.3333, 0.2279], ["Ga", 0.8333, 0.6667, 0.2279], ["Ga", 0.8333, 0.1667, 0.2279], ["N", 0.1667, 0.6667, 0.242], ["N", 0.3333, 1.0, 0.242], ["N", 0.1667, 0.1667, 0.242], ["N", 0.3333, 0.5, 0.242], ["N", 0.5, 0.8333, 0.242], ["N", 0.5, 0.3333, 0.242], ["N", 0.6667, 0.6667, 0.242], ["N", 0.8333, 1.0, 0.242], ["N", 0.6667, 0.1667, 0.242], ["N", 0.8333, 0.5, 0.242], ["N", 0.0, 0.8333, 0.242], ["N", 1.0, 0.3333, 0.242], ["H", 0.3333, 1.0, 0.2644], ["H", 0.1667, 0.1667, 0.2644], ["H", 0.3333, 0.5, 0.2644], ["H", 0.5, 0.8333, 0.2644], ["H", 0.6667, 0.6667, 0.2644], ["H", 0.6667, 0.1667, 0.2644], ["H", 0.8333, 0.5, 0.2644], ["H", 0.0, 0.8333, 0.2644], ["H", 1.0, 0.3333, 0.2644], ["Pr", 0.6204, 0.4984, 0.9216], ["Al", 0.8039, 0.2719, 0.7296], ["O", 0.8804, 0.1875, 0.7498], ["Pr", 0.4837, 0.113, 0.8001], ["O", 0.9966, 0.9876, 0.7534], ["O", 0.6274, 0.1438, 0.7306], ["Al", 0.9425, 0.0662, 0.6819], ["Al", 0.4495, 0.8207, 0.6756], ["O", 0.3333, 0.8783, 0.9083], ["O", 0.5108, 0.561, 0.9628], ["O", 0.2238, 0.6093, 0.823], ["O", 0.14, 0.7169, 0.7441], ["O", 0.5416, 0.853, 0.7094], ["Pr", 0.9961, 0.7897, 0.7704], ["Al", 0.994, 0.997, 0.8932], ["O", 0.3648, 0.3889, 0.9114], ["Al", 0.504, 0.3267, 0.6686], ["Al", 0.0078, 0.3052, 0.946], ["O", 0.9263, 0.5875, 0.8102], ["O", 0.1621, 0.8451, 0.9603], ["O", 0.1042, 0.907, 0.7108], ["Al", 0.4837, 0.5565, 0.8224], ["Al", 0.2741, 0.8723, 0.7257], ["O", 0.467, 0.9637, 0.6535], ["O", 0.9537, 0.9456, 0.9602], ["O", 0.1726, 0.3153, 0.7588], ["O", 0.3099, 0.0196, 0.86], ["O", 0.5035, 0.7159, 0.8119], ["O", 0.866, 0.1473, 0.96], ["O", 0.5397, 0.2584, 0.841], ["O", 0.032, 0.0395, 0.8572], ["O", 0.2789, 0.8638, 0.8092], ["O", 0.6738, 0.3853, 0.6543], ["O", 0.9725, 0.954, 0.6594], ["Al", 0.251, 0.2567, 0.9343], ["O", 0.8014, 0.791, 0.8048], ["Al", 0.5633, 0.9614, 0.7406], ["O", 0.2994, 0.1726, 0.7438], ["O", 0.2967, 0.8111, 0.6916], ["O", 0.8798, 0.0603, 0.7982], ["Al", 0.9942, 0.3584, 0.6734], ["O", 0.5225, 0.349, 0.7064], ["Al", 0.3274, 0.4898, 0.6686], ["O", 0.9709, 0.4746, 0.6507], ["Al", 0.9225, 0.9554, 0.8258], ["O", 0.663, 0.8555, 0.96], ["O", 0.6156, 0.5187, 0.8113], ["Pr", 0.7129, 0.2994, 0.8695], ["Al", 0.6649, 0.8848, 0.8067], ["O", 0.532, 0.2536, 0.9082], ["O", 0.5579, 0.2899, 0.764], ["O", 0.0216, 0.3855, 0.803], ["O", 0.6359, 0.837, 0.6597], ["O", 0.8544, 0.6648, 0.9589], ["Al", 0.3854, 0.5377, 0.8905], ["O", 0.6711, 0.9184, 0.7636], ["O", 0.3286, 0.4219, 0.8065], ["Al", 0.672, 0.8146, 0.6974], ["Al", 0.7455, 0.0205, 0.8721], ["Al", 0.1851, 0.8944, 0.8357], ["O", 0.6067, 0.0505, 0.8823], ["O", 0.4045, 0.9369, 0.7533], ["Al", 0.2325, 0.7135, 0.8861], ["O", 0.1637, 0.3198, 0.9597], ["O", 0.5541, 0.9567, 0.8148], ["Al", 0.9697, 0.4971, 0.9221], ["Al", 0.853, 0.0147, 0.7532], ["O", 0.9734, 0.8304, 0.906], ["Al", 0.5021, 0.4933, 0.7199], ["Al", 0.1687, 0.3488, 0.7228], ["Al", 0.3068, 0.2959, 0.7744], ["O", 0.6353, 0.3319, 0.961], ["O", 0.871, 0.6652, 0.655], ["Al", 0.0157, 0.7982, 0.6784], ["O", 0.1138, 0.1282, 0.9156], ["Al", 0.4736, 0.1952, 0.731], ["O", 0.3811, 0.1602, 0.6542], ["Al", 0.0564, 0.582, 0.8325], ["Al", 0.4281, 0.9716, 0.876], ["Al", 0.4965, 0.1881, 0.9432], ["Al", 0.8901, 0.2245, 0.7902], ["Al", 0.3864, 0.7895, 0.8213], ["O", 0.3643, 0.6552, 0.6556], ["O", 0.9646, 0.6274, 0.6981], ["O", 0.3754, 0.8069, 0.8604], ["O", 0.1594, 0.3768, 0.6547], ["Al", 0.5082, 0.7033, 0.9453], ["O", 0.4565, 0.5078, 0.8592], ["O", 0.0925, 0.1777, 0.7041], ["O", 0.535, 0.6685, 0.9103], ["O", 0.3429, 0.1942, 0.9579], ["Al", 0.1842, 0.4337, 0.8179], ["O", 0.3739, 0.0545, 0.7066], ["Al", 0.8462, 0.497, 0.6725], ["O", 0.9737, 0.4669, 0.8614], ["O", 0.8586, 0.1933, 0.8629], ["Al", 0.3203, 0.8576, 0.945], ["O", 0.103, 0.7333, 0.8584], ["O", 0.0515, 0.8986, 0.8163], ["O", 0.4694, 0.4638, 0.7574], ["O", 0.0954, 0.4459, 0.7069], ["O", 0.4633, 0.0215, 0.9593], ["O", 0.8269, 0.5019, 0.9065], ["O", 0.8282, 0.9854, 0.9051], ["O", 0.1657, 0.8756, 0.6535], ["Al", 0.1348, 0.0683, 0.7275], ["Pr", 0.3144, 0.2422, 0.8504], ["Al", 0.3325, 0.9836, 0.6717], ["O", 0.3646, 0.7282, 0.9591], ["Al", 0.8246, 0.9816, 0.9435], ["O", 0.082, 0.6671, 0.9115], ["O", 0.7598, 0.2739, 0.7951], ["O", 0.9019, 0.1759, 0.6591], ["O", 0.8243, 0.9654, 0.71], ["O", 0.7846, 0.5592, 0.7672], ["Al", 0.0408, 0.5642, 0.7237], ["Al", 0.0173, 0.3387, 0.8715], ["Al", 0.9499, 0.6728, 0.8847], ["O", 0.9134, 0.4371, 0.7477], ["O", 0.8391, 0.3434, 0.6936], ["O", 0.7514, 0.9165, 0.844], ["O", 0.9892, 0.4509, 0.9595], ["O", 0.2498, 0.5704, 0.8949], ["O", 0.8133, 0.637, 0.8604], ["O", 0.3368, 0.4556, 0.7055], ["Al", 0.7892, 0.6418, 0.8231], ["O", 0.4495, 0.4441, 0.6536], ["O", 0.987, 0.349, 0.9109], ["Al", 0.8503, 0.449, 0.7824], ["Al", 0.9966, 0.8163, 0.9439], ["Al", 0.608, 0.4606, 0.7745], ["O", 0.1567, 0.348, 0.8525], ["O", 0.6335, 0.6498, 0.7071], ["O", 0.3052, 0.1816, 0.8026]]}, "definitions": "The barrier for holes is the channel's valence edge less the insulator's, and that for electrons is the insulator's conduction edge less the channel's. By our own rule, the glass's valence edge passes over one filled level for every 20 anions, which in oxides usually puts it 0.2 to 0.7 eV under the highest, and with nitrogen can put it further. Its conduction edge passes over up to as many empty levels that are spread over fewer than ten atoms.", "run_times": ["r²SCAN and HSE06 on the channel's crystal in our DFT code (4 atoms): 11 s on 16 vCPUs (Intel Xeon).", "melt, quench and vibrations of the glass with PET-MAD, 6 runs (120 atoms): 2,309 to 3,077 s each on 4 vCPUs (AMD EPYC).", "r²SCAN relaxation of the glass in our DFT code, 6 runs (120 atoms): 86 to 641 s each on 16 vCPUs (AMD EPYC, Intel Xeon).", "levels of the glass in our DFT code, once with HSE06 and twice with dielectric-dependent PBE0, 6 runs (120 atoms): 146 to 392 s each on 16 vCPUs (AMD EPYC, Intel Xeon).", "melt and quench of the insulator on the channel with PET-MAD, 10 runs (302 atoms): 837 to 2,326 s each on 16 vCPUs (AMD EPYC, Intel Xeon).", "r²SCAN relaxation of the stack in our DFT code, 10 runs (392 atoms): 402 to 1,560 s each on 16 vCPUs (AMD EPYC, Intel Xeon)."]}